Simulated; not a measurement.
{"material": "GaN with In on 25% of the cation sites, stress-free", "series": ["GaN with 12 X on cation sites, in a cell of 48 formula units, stress-free: the element X changes", "GaN with n In on cation sites, in a cell of 48 formula units, stress-free: the number n changes"], "method": "Plane-wave PAW DFT in our DFT code, with static nuclei, in a neutral periodic cell of 48 formula units, Ga36In12N48. Structures were searched with the learned potential PET-MAD, which also proposed the steps, and relaxed on r²SCAN+rVV10's forces at the k-point (¼, ¼, ¼). Values in r²SCAN, PBEsol and LDA are each relaxed again in that functional, on its own lattice, and HSE06's are single points on the r²SCAN+rVV10 structures. Energies, gaps and charges are taken on four k-points that include Γ, after a search for lower electronic states, which also tries spin in the main method, and in the others if the gap is narrow. A gap is between the last filled and the first empty level there, a defect's included. The smooth cutoff is centred at 570 eV, or 510 eV in HSE06. The cell's size and c/a are free, and it keeps its hexagonal shape. The cations are in one fixed quasi-random arrangement. Coordinations are Hoppe's effective ones, with their weighted bond lengths. The dopants' and vacancies' sites aren't searched again in the reversed state, so it can differ in energy. Uniform reversal is a climbing elastic band on which the columns of atoms along c are held in step. The atoms are otherwise free. A barrier is its top over the starting state. That top wasn't tested for a second unstable direction, so a lower way may lie beside it. The polarisation is half the charge that a reversal moves along c, by Berry phases. Those phases, and the images' and the reversed state's energies, are at (¼, ¼, ¼). The steepest slope is the field along c at which the band's own path would run downhill throughout. Nothing is relaxed in a field, so it only estimates the intrinsic coercive field. Real films switch by nuclei and moving walls, at lower fields. The free path holds no atoms, and its barrier depends on the cell's size. It was searched with PET-MAD, on which its way between the saddles rests. The other methods have only the saddle that is highest in the main one.", "known_errors": ["The checks against measurements give mean differences, for r²SCAN+rVV10 unless another method is named. Our marks were set beforehand. A value's is in brackets, and changes between compositions or stresses have to be within 50% of their size, with 80% going the right way.", "The polarisation, against the remanent one of AlScN, AlBN, AlYN, AlGdN, GaScN and ZnMgO films: 7% off on 15 values (mark 10%); the changes are 37% off; 6 of 6 go the right way. This met our marks.", "The steepest slope of a uniform reversal's energy against its polarisation, in stress-free cells, against alloy films' coercive fields: 4.0 times as large on 9 values (mark 50%). This missed our marks. In clamped AlScN it's 6 times. Films switch by nuclei and moving walls.", "That slope's relative changes, against those of coercive fields: the changes are 39% off; 12 of 14 go the right way. This met our marks.", "Barriers have no measured values. Other dopants weren't checked, nor the effects of vacancies.", "VASP's r²SCAN+rVV10 differs by 1% on 6 barriers (of 228 meV per formula unit on average).", "In undoped crystals, on 24 barriers (of 409 meV per formula unit on average), the differences from the RPA are 3% for r²SCAN+rVV10, 4% for r²SCAN, 8% for PBEsol, 4% for LDA and 2% for HSE06.", "The free path is searched twice, the second time harder, and the lower sound one is kept. ", "Our DFT code warns that the Berry phases' mesh is coarse, but 2×2×4 k-points changed 7 polarisations by 0.2% at most.", "Another quasi-random arrangement of the dopants changed 12 uniform barriers by 4% on average, and 19 meV per formula unit at most."], "starting_state": {"r²SCAN+rVV10": {"a_A": 3.266, "c_A": 5.302, "c_over_a": 1.623, "mean_u": 0.3777, "least_and_most_buckling_of_a_column_A": [0.5, 0.72], "volume_per_cation_site_A3": 24.49, "by_element": {"Ga": {"coordination": 4.0, "bond_A": 1.956, "bader_charge_e": 1.66}, "In": {"coordination": 4.0, "bond_A": 2.127, "bader_charge_e": 1.57}, "N": {"coordination": 3.8, "bond_A": 1.984, "bader_charge_e": -1.64}}}, "gap_eV": {"r²SCAN+rVV10": 1.53, "HSE06": 2.37}}, "uniform_reversal": {"by the layered hexagonal structure": {"motion": "Each buckled layer flattens, and buckles the other way.", "barrier_meV_per_formula_unit": {"r²SCAN+rVV10": 439.1, "r²SCAN": 444.8, "PBEsol": 422.9, "LDA": 440.3, "HSE06": 445.7}, "polarisation_uC_per_cm2": {"r²SCAN+rVV10": 126.2, "r²SCAN": 125.5, "PBEsol": 126.0, "LDA": 128.7}, "steepest_slope_as_a_field_there_and_back_MV_per_cm": {"r²SCAN+rVV10": [37.2, 36.8], "r²SCAN": [36.6, 36.0], "PBEsol": [36.6, 36.1], "LDA": [38.2, 37.7]}, "reversed_state's_energy_meV_per_formula_unit": {"r²SCAN+rVV10": 0.7, "r²SCAN": 0.7, "PBEsol": 0.6, "LDA": 0.6}, "r²SCAN+rVV10": {"anions'_mean_travel_against_the_cations_A": 1.297, "effective_charge_of_an_anion_over_that_travel_e": -2.97, "images": {"charge_switched_uC_per_cm2": [0.0, 6.4, 16.6, 33.5, 59.2, 90.8, 125.9, 160.9, 192.6, 218.5, 235.6, 245.8, 252.3], "energy_meV_per_formula_unit": [0.0, 21.2, 79.0, 169.5, 288.6, 396.3, 439.9, 396.6, 289.5, 170.5, 79.6, 22.2, 0.7], "largest_force_left_eV_per_A": 0.06}}, "top": {"r²SCAN+rVV10": {"a_A": 3.403, "c_A": 4.794, "c_over_a": 1.409, "mean_u": 0.4998, "least_and_most_buckling_of_a_column_A": [0.0, 0.01], "volume_per_cation_site_A3": 24.04, "by_element": {"Ga": {"coordination": 3.5, "bond_A": 1.948, "bader_charge_e": 1.69}, "In": {"coordination": 4.3, "bond_A": 2.156, "bader_charge_e": 1.64}, "N": {"coordination": 3.4, "bond_A": 1.984, "bader_charge_e": -1.67}}}, "gap_eV": {"r²SCAN+rVV10": 1.3, "HSE06": 2.09}}}}, "lowest_free_path_found": {"search": "PET-MAD relaxed 10 paths, towards 1 reversed state. The one that was kept, by its r²SCAN+rVV10 top, began as the route by the layered hexagonal structure, taken by single columns. It has 21 high summits in PET-MAD, of which r²SCAN+rVV10 refined 1.", "barrier_meV_per_formula_unit": {"r²SCAN+rVV10": 115.4, "r²SCAN": 109.3, "PBEsol": 108.0, "LDA": 115.6, "HSE06": 106.5}, "r²SCAN+rVV10": {"barrier_eV_per_cell": 5.54, "barrier_over_the_lowest_uniform_one": 0.26, "columns_at_the_top": {"under a fifth of the way": 15, "on their way": 1, "over four fifths of the way": 8}}, "top": {"r²SCAN+rVV10": {"a_A": 3.283, "c_A": 5.368, "c_over_a": 1.635, "mean_u": 0.4618, "least_and_most_buckling_of_a_column_A": [-0.72, 0.75], "volume_per_cation_site_A3": 25.06, "by_element": {"Ga": {"coordination": 3.9, "bond_A": 1.951, "bader_charge_e": 1.66}, "In": {"coordination": 3.9, "bond_A": 2.127, "bader_charge_e": 1.57}, "N": {"coordination": 3.8, "bond_A": 1.98, "bader_charge_e": -1.64}}}, "gap_eV": {"r²SCAN+rVV10": 1.45, "HSE06": 2.27}}}, "changes": {"from": "GaN, stress-free", "the barrier to uniform reversal by the layered hexagonal structure, in meV per formula unit": {"r²SCAN+rVV10": -51.1, "r²SCAN": -50.6, "PBEsol": -45.2, "LDA": -46.7, "HSE06": -44.0, "methods_agree_on_the_sign": "yes"}, "the barrier on the lowest free path found, in meV per formula unit": {"r²SCAN+rVV10": -10.8, "r²SCAN": -10.7, "PBEsol": -10.5, "LDA": -11.0, "HSE06": -9.9, "methods_agree_on_the_sign": "yes"}, "the polarisation that reverses by the layered hexagonal structure, in μC/cm²": {"r²SCAN+rVV10": -8.0, "r²SCAN": -8.0, "PBEsol": -7.7, "LDA": -7.9, "methods_agree_on_the_sign": "yes"}}, "r²SCAN+rVV10_structure_at_the_top_by_the_layered_hexagonal_structure": {"cell_A": [[10.21, 0.0, 0.0], [0.0, 11.789, 0.0], [0.0, 0.0, 9.589]], "fractional_positions": {"Ga": "0.9959 0.0055 0.9732; 0.1569 0.2538 0.9724; 0.0002 0.1643 0.2272; 0.1636 0.4138 0.2197; 0.9960 0.0011 0.4670; 0.1592 0.2510 0.4671; 0.9942 0.1673 0.7128; 0.1546 0.4152 0.7176; 0.9979 0.4973 0.9667; 0.0004 0.6687 0.2255; 0.1594 0.9202 0.2207; 0.9961 0.5004 0.4706; 0.1592 0.7524 0.4690; 0.9932 0.6651 0.7127; 0.1564 0.9182 0.7198; 0.3298 0.1713 0.2212; 0.4992 0.4108 0.2185; 0.5063 0.2483 0.4687; 0.3299 0.4966 0.9679; 0.5054 0.7446 0.9633; 0.5013 0.9229 0.2239; 0.5064 0.7520 0.4752; 0.5070 0.9137 0.7144; 0.8389 0.2509 0.9717; 0.6695 0.1625 0.2277; 0.6721 0.9995 0.4721; 0.8336 0.2486 0.4687; 0.6762 0.1628 0.7144; 0.8369 0.4157 0.7183; 0.6707 0.5039 0.9674; 0.8357 0.7485 0.9671; 0.8374 0.9182 0.2282; 0.6727 0.5002 0.4692; 0.8361 0.7509 0.4721; 0.6766 0.6693 0.7162; 0.8383 0.9167 0.7117", "In": "0.1572 0.7488 0.9701; 0.3321 0.9993 0.9699; 0.5052 0.2532 0.9713; 0.3322 0.9992 0.4693; 0.3271 0.1677 0.7186; 0.5073 0.4180 0.7184; 0.3325 0.6664 0.2206; 0.3304 0.4958 0.4692; 0.3304 0.6704 0.7178; 0.6747 0.9948 0.9688; 0.8361 0.4141 0.2193; 0.6694 0.6707 0.2209", "N": "0.9968 0.0039 0.2240; 0.1614 0.2485 0.2172; 0.0000 0.1645 0.4731; 0.1494 0.4107 0.4607; 0.9981 0.0038 0.7160; 0.1490 0.2557 0.7223; 0.9966 0.1681 0.9668; 0.1630 0.4182 0.9766; 0.0107 0.5088 0.2195; 0.1551 0.7564 0.2191; 0.0001 0.6638 0.4782; 0.1515 0.9130 0.4574; 0.9974 0.5004 0.7176; 0.1492 0.7574 0.7196; 0.9836 0.6558 0.9598; 0.1517 0.9242 0.9828; 0.3342 0.0036 0.2234; 0.5010 0.2463 0.2242; 0.3312 0.1820 0.4664; 0.5165 0.4122 0.4721; 0.3290 0.9852 0.7158; 0.5151 0.2392 0.7147; 0.3204 0.1768 0.9733; 0.5003 0.4310 0.9640; 0.3334 0.4853 0.2213; 0.4993 0.7660 0.2285; 0.3315 0.6799 0.4706; 0.5146 0.9147 0.4857; 0.3173 0.4911 0.7162; 0.5157 0.7497 0.7097; 0.3426 0.6606 0.9679; 0.5010 0.9033 0.9523; 0.6681 0.9972 0.2223; 0.8359 0.2377 0.2364; 0.6680 0.1628 0.4608; 0.8331 0.4170 0.4711; 0.6744 0.0003 0.7184; 0.8325 0.2513 0.7038; 0.6831 0.1706 0.9807; 0.8354 0.4129 0.9666; 0.6549 0.4943 0.2046; 0.8474 0.7573 0.2353; 0.6698 0.6632 0.4684; 0.8341 0.9177 0.4705; 0.6848 0.5088 0.7318; 0.8349 0.7538 0.7037; 0.6719 0.6700 0.9688; 0.8501 0.9067 0.9692"}}, "run_times": ["one route's r²SCAN+rVV10 relaxations and elastic bands in our DFT code, with starts and steps from PET-MAD (96 atoms): 930 s on 4 vCPUs (AMD EPYC).", "a search for paths with PET-MAD, and its r²SCAN+rVV10 saddles in our DFT code (96 atoms): 3,047 s on 8 vCPUs (AMD EPYC).", "a search for paths with PET-MAD, and its r²SCAN+rVV10 saddles in our DFT code (96 atoms): 5,502 s on 16 vCPUs (AMD EPYC).", "r²SCAN+rVV10 single points in our DFT code, with a search for lower electronic states and Bader charges (96 atoms): 415 s on 8 vCPUs (AMD EPYC).", "the phases, bands and saddle relaxed again in r²SCAN, in our DFT code, with steps from PET-MAD (96 atoms): 1,281 s on 4 vCPUs (AMD EPYC).", "r²SCAN single points in our DFT code, with a search for lower electronic states (96 atoms): 84 s on 8 vCPUs (AMD EPYC).", "the phases, bands and saddle relaxed again in PBEsol, in our DFT code, with steps from PET-MAD (96 atoms): 523 s on 4 vCPUs (AMD EPYC).", "PBEsol single points in our DFT code, with a search for lower electronic states (96 atoms): 100 s on 8 vCPUs (AMD EPYC).", "the phases, bands and saddle relaxed again in LDA, in our DFT code, with steps from PET-MAD (96 atoms): 432 s on 4 vCPUs (AMD EPYC).", "LDA single points in our DFT code, with a search for lower electronic states (96 atoms): 66 s on 8 vCPUs (AMD EPYC).", "HSE06 single points in our DFT code, with a search for lower electronic states (96 atoms): 106 s on one H200.", "r²SCAN+rVV10 single points in our DFT code, with a search for lower electronic states and Berry phases (96 atoms): 141 s on 8 vCPUs (AMD EPYC).", "r²SCAN single points in our DFT code, with a search for lower electronic states and Berry phases (96 atoms): 148 s on 8 vCPUs (AMD EPYC).", "PBEsol single points in our DFT code, with a search for lower electronic states and Berry phases (96 atoms): 104 s on 8 vCPUs (AMD EPYC).", "LDA single points in our DFT code, with a search for lower electronic states and Berry phases (96 atoms): 101 s on 8 vCPUs (AMD EPYC)."]}